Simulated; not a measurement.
{"formula": "LiZnBr3", "space_group": "P2_1/m", "property": "relaxed structure and formation energy", "method": {"name": "r²SCAN+rVV10", "program": "dft", "known_error": "On layered crystals in our tests, it missed measured formation enthalpies by 0.08 eV per atom and volumes by 1.9% on average. Its competing phases and elements may have used any of our builds. Put on one zero, their energies agreed within 0.13 meV per atom in nine of ten, but about one magnetic run in fifty ended in another state."}, "notes": ["The hull is built from a list of measured and predicted phases of these elements, in the same method. Most of those were relaxed by a learned potential and then loosely by DFT, which in a few left the potential's cell as it was.", "A label such as Br1 counts that element's sites, in the structure's order.", "The formation energy is relative to bcc Li, hcp Zn and solid Br₂.", "Our list of phases has no other structure of this formula, so none was compared.", "The gap of a halide in r²SCAN+rVV10 is typically 25 to 35% too narrow, by our tests."], "structure": {"cell": {"a": 7.492, "b": 3.859, "c": 9.375, "beta": 100.45}, "sites": [["Li", "2e", 0.1792, 0.25, 0.1355], ["Zn", "2e", 0.301, 0.25, 0.6964], ["Br", "2e", 0.0708, 0.25, 0.8475], ["Br", "2e", 0.5911, 0.25, 0.8482], ["Br", "2e", 0.7449, 0.25, 0.4639]], "relaxed_in": "r²SCAN+rVV10", "before_relaxation": {"source": "a calculated one from the Alexandria database", "space_group": "P2_1/m", "cell": {"a": 7.572, "b": 3.936, "c": 10.393, "beta": 97.36}, "sites": [["Li", "2e", 0.1738, 0.25, 0.1208], ["Zn", "2e", 0.3103, 0.25, 0.715], ["Br", "2e", 0.0797, 0.25, 0.8628], ["Br", "2e", 0.6002, 0.25, 0.8417], ["Br", "2e", 0.7374, 0.25, 0.4274]]}}, "values": {"formation_energy_eV_per_atom": -1.273, "energy_above_hull_meV_per_atom": 29, "cohesive_energy_eV_per_atom": 2.82, "band_gap_eV": 4.01, "gap_is_direct": true, "least_direct_gap_eV": 4.01, "density_g_per_cm3": 3.89, "volume_Å3_per_atom": 26.66, "magnetic_order": "none", "dimensions_of_bonding": 2, "is_polar": false, "nearest_neighbours_Å": {"Zn–Br": 2.37, "Li–Br": 2.57}, "neighbours": {"Li": "5 Br (2 at 2.57, 1 at 2.67 and 2 at 2.71 Å) [LiBr₅ square pyramid]", "Zn": "4 Br (1 at 2.37, 1 at 2.42 and 2 at 2.43 Å) [ZnBr₄ tetrahedron, angles 105 to 112°]", "Br1": "1 Zn at 2.42 Å and 3 Li (1 at 2.67 and 2 at 2.71 Å)", "Br2": "1 Zn at 2.37 Å and 2 Li at 2.57 Å", "Br3": "2 Zn at 2.43 Å (105° apart)"}, "shortest_distances_of_other_pairs_Å": {"Li–Li": 3.86, "Zn–Zn": 3.86}, "lowest_mixture_of_other_formulas": [{"formula": "Li2ZnBr4", "space_group": "Pnma", "share_of_atoms": 0.7, "formation_energy_eV_per_atom": -1.426, "structure_is_from": "the Materials Project"}, {"formula": "ZnBr2", "space_group": "I4_1/acd", "share_of_atoms": 0.3, "formation_energy_eV_per_atom": -1.011, "structure_is_from": "the Materials Project"}], "energy_above_that_mixture_meV_per_atom": 29}, "notes_on_the_results": {"notes": ["DFT reaches this structure both by itself and after a learned potential has taken the relaxation's first steps. No distortion of lower symmetry was looked for, except any that an order of spins or orbitals brings, so the crystal may be unstable against one.", "Through its 5 Br, Li shares edges with 4 Li, and corners with 5 Zn. Through its 4 Br, Zn shares corners with 5 Li and 2 Zn (Zn–Br–Zn 105°).", "The strongest bonds, judged by their lengths, form layers, and the shortest contact between those is Br–Br at 3.96 Å.", "No moments survive from a start with parallel spins.", "The band gap is direct, at Γ."]}, "run_times": {"relaxation_and_ground_state": ["The learned potential PET-MAD, first guess at the structure, which DFT may not use (10 atoms): 12 s on 4 vCPUs (Intel Xeon).", "r²SCAN+rVV10 single point, 2 runs (10 atoms, spin-polarised): 16 s (30 k-points) and 23 s (36 k-points) on 4 vCPUs (Intel Xeon).", "r²SCAN+rVV10 relaxation, 2 runs (10 atoms): 12 s (140 k-points, 2 steps) and 13 s (36 k-points, 8 steps) on 16 vCPUs (Intel Xeon).", "r²SCAN+rVV10 relaxation, 2 runs (10 atoms): 17 s (30 k-points, 5 steps) and 21 s (24 k-points, 6 steps) on 4 vCPUs (Intel Xeon).", "r²SCAN+rVV10 single point with band energies (10 atoms, 36 k-points, bands at 100 k-points): 9 s on 16 vCPUs (Intel Xeon).", "r²SCAN+rVV10 single point with band energies (10 atoms, 36 k-points, bands at 5 k-points): 10 s on 4 vCPUs (Intel Xeon).", "Together these used 16 vCPU-minutes."]}}